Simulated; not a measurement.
{"formula": "ZnGa2O4", "space_group": "Fd-3m", "property": "the optical frequencies, with the atoms that move in each", "method": {"name": "lattice dynamics at Γ, starting from the crystal as relaxed in PBEsol", "program": "our DFT code", "run_in": "PBEsol", "as_run": ["Our DFT code calculated the vibrations at Γ by perturbation theory in PBEsol, for the relaxed crystal."], "in_general": "The harmonic frequencies at the zone centre of the primitive cell are calculated in the ground state's own method and magnetic order, for a metal or an insulator. They leave out the longitudinal shift, anharmonicity and the rest of the zone, so they can't show that a crystal is stable. Against 15 or more crystals' measurements, r²SCAN's and HSE06's highest frequency was typically 2 or 3% off, more if soft. Our DFT code gives the force constants, or VASP the forces on displaced atoms, from which our own scripts take them. The scripts impose the crystal's symmetry and the acoustic sum rule, and find the modes."}, "notes": ["Our DFT code calculated the vibrations at Γ by perturbation theory in PBEsol, for the relaxed crystal."], "structure": {"origin_choice": 2, "cell": {"a": 8.339}, "sites": [["Zn", "8a", 0.125, 0.125, 0.125], ["Ga", "16d", 0.5, 0.5, 0.5], ["O", "32e", 0.2613, 0.2613, 0.2613]], "relaxed_in": "PBEsol", "starting_structure": "a calculated one from the Materials Project"}, "values": {"lowest_optical_vibration_at_Γ_in_cm⁻¹": 127, "highest_vibration_at_Γ_without_the_longitudinal_shift_in_cm⁻¹": 683}, "notes_on_the_results": {"notes": ["Optical vibrations at Γ in cm⁻¹, each with the element that has the largest share of its kinetic energy: 127 (×3, 93% Ga), 168 (×3, 54% Zn), 178 (×3, 95% Zn), 209 (×2, 99% Ga), 322 (×3, 70% Ga), 323 (×3, 100% O), 356 (×2, 100% O), 384 (×3, 67% O), 392 (99% Ga), 408 (×3, 93% O), 451 (×3, 95% O), 531 (×2, 99% O), 542 (×3, 90% O), 582 (×3, 99% O), 672 (99% O), 683 (100% O). In a polar crystal these are the transverse frequencies.", "Each element's frequency in cm⁻¹, if one of its atoms moved in every primitive cell, all in step, with the other atoms held, as a root mean square over sites and directions: Zn 204, Ga 257 and O 467. The root mean square of all the frequencies at Γ, with the three acoustic ones as zero, is 387 cm⁻¹."]}, "run_times": {"this_calculation": ["Our DFT code, PBEsol DFPT Γ-point phonons with their ground state (14 atoms, 5×5×5 k-mesh): 47 s on 16 vCPUs (Intel Xeon)."]}}